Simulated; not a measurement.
{"formula": "PdAu2F8", "space_group": "P2_1/c", "property": "effective masses", "method": {"name": "r²SCAN without spin–orbit coupling or phonons, as the bare bands' conductivity masses, averaged over each edge's carriers at 300 K", "program": "The DFT code and BoltzTraP2 26.3.1", "known_error": "We have no test on magnets or on bands as narrow as its electrons' and holes', whose masses depend strongly on the functional, and whose real carriers often hop as small polarons."}, "notes": ["A carrier's mass is the harmonic mean over directions.", "The distance to the next band is the least at one k-point, among the states within 0.1 eV of the edge.", "Spin–orbit coupling on its heavy atoms can change the masses markedly.", "The moments are held in their order, which a real crystal may have lost at 300 K. Another order, even of nearly the same energy, can halve or double a heavy mass.", "Values are capped at 50 mₑ. A heavier mass is only rough, and the interpolation's noise can make it far too light.", "Coordinates of k are in the reciprocal axes of the conventional cell.", "The remaining notes are on the crystal's structure and ground state.", "r²SCAN can choose the wrong magnetic order, or give one to a crystal that really has none."], "caution": "Some of these results are doubtful; see the notes after them.", "structure": {"cell": {"a": 5.193, "b": 10.935, "c": 7.656, "beta": 133.37}, "sites": [["Pd", "2a", 0, 0, 0], ["Au", "4e", 0.2522, 0.186, 0.5172], ["F", "4e", 0.0662, 0.6027, 0.2943], ["F", "4e", 0.0681, 0.1553, 0.857], ["F", "4e", 0.4424, 0.0284, 0.6785], ["F", "4e", 0.455, 0.7293, 0.182]], "relaxed_in": "r²SCAN", "starting_structure": "a measured one from the Crystallography Open Database"}, "values": {"electron_mass_mₑ": 5.1, "electron_masses_by_direction_mₑ": {"at 2° from the normal to the ab plane": 2.6, "along b": 6.4, "at 2° from a": 27}, "electron_density_of_states_mass_mₑ": 9.6, "effective_density_of_conduction_states_at_300_K_per_cm3": 7.4e+20, "conduction_bottom_at": "zone-boundary point k = (0.5, 0.5, −1)", "distance_to_the_next_conduction_band_of_its_spin_eV": 0.06, "hole_mass_mₑ": "over 50", "hole_masses_by_direction_mₑ": {"at 18° from c": 24, "at 18° from the normal to the bc plane": "over 50", "along b": "over 50"}, "hole_density_of_states_mass_mₑ": 17, "effective_density_of_valence_states_at_300_K_per_cm3": 1.8e+21, "valence_top_at": "Γ", "distance_to_the_next_valence_band_of_its_spin_eV": 0.09}, "ground_state": {"method": "r²SCAN", "program": "dft", "energy_above_hull_meV_per_atom": 0, "magnetic_order": "antiferromagnetic"}, "notes_on_the_results": {"notes": ["Holes, whose edge lies at Γ: 24.2 mₑ at 18° from c, 81 at 18° from the normal to the bc plane and 260 along b, with a harmonic mean of 52. Their density-of-states mass, with all bands and valleys, is 17.0 mₑ. At the edge's own wavevector, the next band of its spin lies 0.18 eV lower. Among the states within 0.1 eV of the edge, that vertical distance falls to about 0.09 eV.", "HSE06 puts the conduction bottom at zone-boundary point k = (0.5, 0, −0.5), so the electrons' masses may differ from these.", "The gap of these bands, 1.72 eV, is well under HSE06's, 3.35, so their edges may be other states than the real ones, or have other shapes.", "The remaining notes are on the crystal's structure and ground state.", "Without a U, the gap in r²SCAN of a compound with moments on an open d shell can be several times too narrow."]}, "run_times": {"this_property": ["r²SCAN single point with band energies, 5 runs (22 atoms, 128 k-points, spin-polarised): from 45 s (bands at 91 k-points) to 3.0 min (bands at 306 k-points) on 16 vCPUs, summing to 7.1 min.", "BoltzTraP2, band interpolation and Boltzmann transport (22 atoms, 16 bands, 628 irreducible k-points): 9 s on 4 vCPUs (AMD EPYC).", "Together these used 1.9 vCPU-hours."]}}